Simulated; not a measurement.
{"formula": "Fr2NaVCl6", "space_group": "Fm-3m", "property": "refractive index and optical absorption", "method": {"name": "r²SCAN+U+rVV10 by independent particles, moved to HSE06's gap, without excitons, local fields, phonons or spin–orbit coupling", "program": "dft", "known_error": "We have no test on magnets, and in our tests on 54 other crystals with direct gaps over 1.2 eV, it missed the refractive index measured below the gap by 3% on average."}, "notes": ["In a magnet one shift for all transitions is crude, and those within an ion's own shell, which colour many such crystals, are missing. Its magnetic order, with its orbitals, has less symmetry than the given structure, and so adds to any difference between polarisations. Domains, or warmth, would average that part out.", "The onsets share the error of HSE06's gap. In our tests on 44 magnetic insulators of 3d metals, HSE06 missed the measured gap, mostly an edge of absorption, by 0.7 eV on average, and was usually too wide.", "The remaining notes are on the crystal's structure and ground state.", "Nearly all the compounds of Fr from which the hull is built are copies of like elements' compounds, so a missing competing phase is likelier than usual.", "In our tests on five chlorides and bromides, the gap in r²SCAN with a U was up to 1.5 eV too narrow.", "r²SCAN+U+rVV10 can choose the wrong magnetic order, or give one to a crystal that really has none."], "caution": "Some of these results are doubtful; see the notes after them.", "values": {"refractive_index_at_long_wavelengths": 1.76, "electronic_permittivity": 3.11, "refractive_index_at_589_nm": 1.8, "abbe_number": 30, "onset_of_direct_absorption_at_1_per_μm_eV": 3.11, "onset_above_band_gap_eV": 0.12, "onset_of_direct_absorption_at_10_per_μm_eV": 4.52, "direct_absorption_at_589_nm_per_μm": 0, "efficiency_of_an_ideal_solar_cell_0.5_μm_thick_by_direct_absorption_percent": 1.2}, "structure": {"cell": {"a": 10.348}, "sites": [["Fr", "8c", 0.25, 0.25, 0.25], ["Na", "4a", 0, 0, 0], ["V", "4b", 0.5, 0.5, 0.5], ["Cl", "24e", 0.2677, 0, 0]], "relaxed_in": "r²SCAN+U+rVV10 (U = 1 eV on V)", "starting_structure": "a guess, made by putting other elements into another crystal's structure, with its cell estimated from like compounds, by learned potentials and a fit to DFT's volumes"}, "ground_state": {"method": "r²SCAN+U+rVV10", "program": "dft", "energy_above_hull_meV_per_atom": 0, "magnetic_order": "ferromagnetic", "kind_of_order_is_decided_in_this_method": false}, "notes_on_the_results": {"notes": ["Every transition is moved up by 1.47 eV, which makes the least direct gap 3.09 eV, as in HSE06. The band gap in HSE06 is 2.99 eV, and without phonons nothing is absorbed between the two.", "The transition across r²SCAN+U+rVV10's least direct gap, at X, is forbidden or nearly so: its Kane energy 2|p|²/m is under 0.01 eV. No transition at that point up to 3.0 eV higher has a mean Kane energy of 1 eV.", "The polarisations' onsets lie close together: their spread, from where one reaches 1 per μm to where all do, is 0.05 eV.", "Up to 10 eV, the mean ε₂, smoothed by 0.1 eV, has peaks of 0.85 at 4.6 eV, 1.8 at 5.8 eV, 2.5 at 7.3 eV and 2.2 at 8.2 eV.", "Sunlight (AM1.5G) offers 1.9 mA/cm² above the band gap of 2.99 eV, of which a film 500 nm thick on a mirror, with no reflection at its front, absorbs 0.5 by direct transitions. With only the radiative loss of a perfect absorber with that gap, a film's efficiency would be 1.2%.", "The order of its spins splits polarisations that the given structure makes alike, so the spread of the onsets is unsure, and the birefringence may owe something to that order.", "The remaining notes are on the crystal's structure and ground state.", "The magnetic order is undecided, since the lowest states are too close to rank with confidence. The spins lie 7.3 Å or more apart and hardly couple, so they would be paramagnetic at all but the lowest temperatures.", "The gap depends on the order: in r²SCAN+U+rVV10 and on the same k-points, another state, with opposed spins and no net moment, has a gap that is 0.08 eV wider."]}, "run_times": {"this_property": ["HSE06 single point with band energies (10 atoms, 3×3×3 k-mesh, bands at 3 k-points, spin-polarised): 2.8 min on 16 vCPUs (AMD EPYC).", "r²SCAN+U+rVV10 single point with independent-particle optics, 2 runs (10 atoms, 6×6×6 k-mesh, spin-polarised): 16 s (1 k-point for the optics, 24 empty bands) and 2.1 min (55 empty bands, k·p interpolation between the k-points) on 16 vCPUs (AMD EPYC).", "Together these used 82 vCPU-minutes."]}}